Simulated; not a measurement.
{"conductor": "Al3Sc (L12)", "boundary": "Σ5 (310)[001] symmetric tilt boundary", "disorientation_deg": 36.9, "guest": "Ta in place of Al", "series": ["The resistance that guests add to the Σ5 (310)[001] symmetric tilt boundary of Al3Sc (L12)", "The resistance that Ta adds to conductors' grain boundaries"], "method": "Landauer transmission at zero bias between two semi-infinite perfect crystals, from plane-wave PAW DFT in our DFT code, in r²SCAN, PBEsol and LAK (the meta-GGA of Lebeda, Aschebrock and Kümmel), all on one structure. The junction's potential comes from a slab of 156 atoms, with about 15 Å or more of each crystal, k-points that span 38 Å or more, a Gaussian smearing of 0.1 eV and no search for lower electronic states. Each crystal's potential comes from a bulk run of its own. The plane waves fade out smoothly around 330 eV in r²SCAN, 300 eV in PBEsol and 570 eV in LAK. The conductance per area, G, is averaged over the electrons' energies at 300 K, with the atoms at rest, and is summed over 657 inequivalent k-points in r²SCAN, which the program refined. With G₁ and G₂ the perfect crystals' ballistic conductances, the specific resistance is 1/G − (1/G₁ + 1/G₂)/2, a formula that takes the arriving electrons' directions to be randomised. 1 fΩ m² is 10⁻¹⁵ Ω m². Those sizes and methods are of the cell with 1.89 guests per nm². The clean boundary has the same cutoffs, in its own repeat.", "structure_found_by": "The clean boundary is flat, ordered and at 0 K. 14,203 trials on interatomic potentials, ranked by the learned potential PET-MAD, proposed its forms, at the crystal's own composition. r²SCAN relaxed the best in a periodic bicrystal, whose boundaries are about 15 Å apart, and this is the lowest that ended soundly, or the simplest that ties with it. It was then set between two perfect crystals at r²SCAN's lattice, which were held at the offset of that bicrystal's grains, and r²SCAN relaxed the 21 Å between them again, in a slab with about 7 Å or more of each. At 0.95 guests per nm², a learned potential proposed the guest's sites, r²SCAN relaxed 8 of them, and the lowest sound one was taken. Each denser cell starts from that site in a smaller repeat, with no new search, so it needn't be the lowest form at its coverage, and whether it would form wasn't calculated. Every cell was relaxed as a bicrystal with guests at one of its two boundaries, whose grains could part and slide, and then between perfect crystals as the clean one was. The guests are an ordered array, and not a random one. The dilute guest had no moment over 0.1 μB, so no cell has spin.", "tests": "On 15 ordered grain boundaries in 11 conductors, 25 Å of each crystal in the slab changed the resistance by at most 0.5%. Relaxing a region about 10 Å thicker around each of those boundaries changed its resistance by at most 2%. As a second code, SIESTA with TBtrans repeated 200 of our smaller ordered boundaries in PBEsol, on the same structures and by the same formula. Of those, 95 had a guest, and 183 were drawn at random. It gave no result on 2 more. Our DFT code's whole resistance differed from SIESTA's by a median 1.3%, and by at most 20%. In seven null tests, in which the guest was the host's own atom in a shaken supercell, the resistance came within 1.5% of the clean boundary's, and our margin for a real change is twice that. Without the refined run, what the guests add in the main method moved by a median 0.2% of the clean boundary's resistance, and by at most 3%, in 51 cells of 19 cases. A null test at copper's coherent twin was then 3.6% off, so without that run the margin is 7% at a boundary that reflects under a tenth.", "lab_check": "We found no usable measurement of what a known amount of an impurity adds to a boundary's resistance. On elemental metals' clean boundaries this method missed its lab check, as in earlier studies, since real polycrystals resisted up to several times as much.", "the_dilute_site": {"about": "In r²SCAN, PBEsol and RPBE, on r²SCAN's structures, scaled to each method's lattice, at a fixed length and at 0 K. A negative energy favours the boundary over the guest's lowest such site in the bulk. In 20 tests, twice the area moved such an energy by about 0.04 eV on average (3 to 6% of the mean size), and by 0.2 eV at most. The lab check above isn't of these energies.", "sort": "in place of Al", "distance_from_the_boundary's_plane_A": 0.99, "segregation_energy_eV": {"r²SCAN": -1.51, "PBEsol": -1.43, "RPBE": -1.33}}, "by_coverage": [{"guests_per_nm2": 0.95, "guests'_spacing_along_their_rows_and_between_those_A": [8.2, 12.9], "doubts": ["Some of these results are doubtful; see the notes after them."], "results": {"r²SCAN": {"specific_resistance_fOhm_m2": 1.91, "conductance_per_fOhm_m2": 0.2745, "perfect_crystal's_ballistic_conductance_per_fOhm_m2": 0.579, "percent_of_channels_reflected": 52.6, "program's_estimate_of_the_k_sum's_error_in_the_conductance_percent": 0.7}, "PBEsol": {"specific_resistance_fOhm_m2": 1.88, "conductance_per_fOhm_m2": 0.2777, "perfect_crystal's_ballistic_conductance_per_fOhm_m2": 0.581, "percent_of_channels_reflected": 52.2, "program's_estimate_of_the_k_sum's_error_in_the_conductance_percent": 0.7}, "LAK": {"specific_resistance_fOhm_m2": 1.93, "conductance_per_fOhm_m2": 0.2733, "perfect_crystal's_ballistic_conductance_per_fOhm_m2": 0.577, "percent_of_channels_reflected": 52.7, "program's_estimate_of_the_k_sum's_error_in_the_conductance_percent": 0.6}}, "clean_boundary's_specific_resistance_fOhm_m2": {"r²SCAN": 1.79, "PBEsol": 1.76, "LAK": 1.81}, "added_resistance_fOhm_m2": {"r²SCAN": 0.12, "PBEsol": 0.12, "LAK": 0.12}, "added_as_percent_of_the_clean": {"r²SCAN": 7, "PBEsol": 7, "LAK": 6}, "agreement": "All 3 methods with a value have it raise the resistance, by 6% to 7%.", "in_r²SCAN": {"guest's_neighbours_within_1.25_times_its_shortest_bonds_A": {"Al": [2.64, 2.68, 2.68, 2.71, 2.71, 2.74, 2.75, 2.75], "Sc": [3.09, 3.09]}, "widening_over_the_clean_boundary_A": 0.02, "grains'_slide_from_the_start_A": 0.0, "largest_change_in_a_distance_under_3.5_A_from_the_start_A": 0.01, "guest's_Bader_charge_e": "left out, as the program doubted its basins"}, "notes_on_the_results": {"doubts": ["In r²SCAN and PBEsol and LAK this cell or the clean one lacks the second, refined self-consistent run, so their difference is less sure."]}}, {"guests_per_nm2": 1.89, "guests'_spacing_along_their_rows_and_between_those_A": [4.1, 12.9], "doubts": ["Some of these results are doubtful; see the notes after them."], "results": {"r²SCAN": {"specific_resistance_fOhm_m2": 1.84, "conductance_per_fOhm_m2": 0.2801, "perfect_crystal's_ballistic_conductance_per_fOhm_m2": 0.578, "percent_of_channels_reflected": 51.6, "program's_estimate_of_the_k_sum's_error_in_the_conductance_percent": 0.6}, "PBEsol": {"specific_resistance_fOhm_m2": 1.8, "conductance_per_fOhm_m2": 0.2836, "perfect_crystal's_ballistic_conductance_per_fOhm_m2": 0.581, "percent_of_channels_reflected": 51.2, "program's_estimate_of_the_k_sum's_error_in_the_conductance_percent": 0.6}, "LAK": {"specific_resistance_fOhm_m2": 1.86, "conductance_per_fOhm_m2": 0.2787, "perfect_crystal's_ballistic_conductance_per_fOhm_m2": 0.577, "percent_of_channels_reflected": 51.7, "program's_estimate_of_the_k_sum's_error_in_the_conductance_percent": 0.6}}, "clean_boundary's_specific_resistance_fOhm_m2": {"r²SCAN": 1.79, "PBEsol": 1.76, "LAK": 1.81}, "added_resistance_fOhm_m2": {"r²SCAN": 0.05, "PBEsol": 0.05, "LAK": 0.05}, "added_as_percent_of_the_clean": {"r²SCAN": 3, "PBEsol": 3, "LAK": 3}, "agreement": "The change is within our margin of 3% in every method.", "in_r²SCAN": {"guest's_neighbours_within_1.25_times_its_shortest_bonds_A": {"Al": [2.64, 2.68, 2.68, 2.71, 2.73, 2.75, 2.75, 2.77], "Sc": [3.09, 3.09]}, "widening_over_the_clean_boundary_A": 0.06, "grains'_slide_from_the_start_A": 0.01, "largest_change_in_a_distance_under_3.5_A_from_the_start_A": 0.06, "guest's_Bader_charge_e": "left out, as the program doubted its basins"}, "notes_on_the_results": {"doubts": ["In r²SCAN and PBEsol and LAK this cell or the clean one lacks the second, refined self-consistent run, so their difference is less sure."]}}], "the_boundary": {"about": "In r²SCAN, for the clean boundary in the periodic bicrystal. A bond joins unlike atoms within 3.61 Å. An atom is disturbed if its neighbours lie, as a root mean square, over a tenth of the shortest bond from their places in either grain.", "lattice_constants_A": [4.087, 4.087, 4.087], "energy_J_m2": 0.948, "excess_volume_A3_per_A2": 0.36, "repeat's_area_A2": 52.8, "the_boundary's_plane_is": "no mirror or glide plane", "disturbed_atoms_per_nm2": 36.0, "net_bonds_missing_per_nm2": 7.6, "shortest_distances_A": {"bicrystal": {"Al–Al": 2.54, "Al–Sc": 2.85, "Sc–Sc": 3.39}, "bulk": {"Al–Al": 2.89, "Al–Sc": 2.89, "Sc–Sc": 4.09}}}, "structure_at_1.89_guests_per_nm2": {"guest's_place_among_the_atoms_between_counted_from_0": 33, "repeat_in_the_plane_A": [[4.0866, 0.0, 0.0], [0.0, 12.923, 0.0]], "lower_crystal": {"fills_the_heights_below_A": 4.198, "vectors_A": [[4.0866, 0.0, 0.0], [0.0, 12.923, 0.0], [0.0, -3.8769, 1.2923]], "atoms_A": [["Sc", 3.065, 3.498, 4.521], ["Al", 5.108, 1.559, 5.167], ["Al", 5.108, 4.144, 6.459], ["Al", 3.065, 2.206, 7.105]]}, "atoms_between_A": [["Al", 3.065, 9.96, 4.523], ["Sc", 3.065, 3.505, 4.526], ["Al", 1.021, 8.023, 5.176], ["Al", 1.021, 1.564, 5.174], ["Al", 3.065, 6.085, 5.825], ["Sc", 3.065, 12.552, 5.817], ["Al", 1.021, 4.156, 6.473], ["Al", 1.021, 10.608, 6.458], ["Al", 3.065, 2.218, 7.107], ["Sc", 3.065, 8.666, 7.123], ["Al", 1.022, 0.278, 7.746], ["Al", 1.021, 6.731, 7.761], ["Al", 3.065, 11.26, 8.388], ["Sc", 3.065, 4.795, 8.427], ["Al", 1.022, 9.302, 9.05], ["Al", 1.021, 2.858, 9.075], ["Sc", 3.065, 0.918, 9.665], ["Al", 3.065, 7.368, 9.749], ["Al", 1.022, 11.918, 10.358], ["Al", 1.021, 5.482, 10.371], ["Sc", 3.065, 9.961, 10.913], ["Al", 3.065, 3.448, 11.029], ["Al", 1.022, 1.505, 11.676], ["Al", 1.021, 8.07, 11.759], ["Al", 3.065, 12.49, 12.317], ["Sc", 3.065, 6.042, 12.371], ["Al", 1.021, 4.056, 12.706], ["Al", 1.021, 10.645, 12.877], ["Sc", 3.065, 2.25, 13.804], ["Al", 1.021, 0.155, 14.084], ["Sc", 3.065, 8.94, 14.173], ["Al", 1.022, 6.754, 14.221], ["Al", 1.021, 4.178, 15.257], ["Ta", 1.021, 10.765, 15.608], ["Al", 3.065, 6.195, 15.788], ["Al", 3.065, 12.588, 15.828], ["Al", 1.021, 8.197, 16.479], ["Sc", 1.021, 1.602, 16.544], ["Al", 3.065, 3.586, 17.034], ["Al", 3.065, 10.042, 17.193], ["Sc", 1.021, 5.56, 17.792], ["Al", 1.021, 12.02, 17.936], ["Al", 3.065, 7.494, 18.44], ["Al", 3.065, 1.026, 18.488], ["Al", 1.021, 2.97, 19.078], ["Sc", 1.021, 9.416, 19.13], ["Al", 3.065, 4.908, 19.721], ["Al", 3.065, 11.37, 19.82], ["Al", 1.022, 6.844, 20.405], ["Sc", 1.021, 0.395, 20.444], ["Al", 3.065, 2.325, 21.046], ["Al", 3.065, 8.766, 21.077], ["Sc", 1.022, 4.258, 21.68], ["Al", 1.021, 10.714, 21.733], ["Al", 3.065, 12.658, 22.374], ["Al", 3.065, 6.19, 22.345], ["Al", 1.021, 1.679, 23.008], ["Sc", 1.021, 8.124, 23.015], ["Al", 3.065, 3.612, 23.646], ["Al", 3.065, 10.064, 23.666], ["Al", 1.021, 5.535, 24.294], ["Sc", 1.021, 12.007, 24.312], ["Al", 3.065, 7.469, 24.949], ["Al", 3.065, 1.022, 24.951]], "upper_crystal": {"fills_the_heights_above_A": 25.279, "vectors_A": [[-4.0866, 0.0, 0.0], [0.0, -12.923, 0.0], [0.0, 3.8769, 1.2923]], "atoms_A": [["Sc", 1.021, 9.414, 19.141], ["Al", -1.022, 11.352, 19.787], ["Al", -1.022, 8.768, 21.079], ["Al", 1.021, 10.706, 21.725]]}}, "run_times": ["r²SCAN relaxation between two leads, in our DFT code (108 atoms): 12 s on one H200.", "r²SCAN relaxation of a bicrystal and its third vector, in our DFT code, 4 runs (88 to 176 atoms): 22 to 83 s each on 32 vCPUs (AMD EPYC).", "r²SCAN relaxation between two leads, in our DFT code, 2 runs (108 to 216 atoms): 115 to 144 s each on 32 vCPUs (AMD EPYC, Intel Xeon).", "r²SCAN transmission in our DFT code (312 atoms): 203 s on one H100.", "PBEsol transmission in our DFT code (312 atoms): 190 s on one H100.", "LAK transmission in our DFT code, 2 runs (156 to 312 atoms): 126 to 443 s each on one H100.", "r²SCAN transmission in our DFT code, 2 runs (156 atoms): 849 to 1,113 s each on 32 vCPUs (AMD EPYC, AMD EPYC 9755).", "PBEsol transmission in our DFT code, 2 runs (156 atoms): 972 to 1,074 s each on 32 vCPUs (AMD EPYC, AMD EPYC 9755).", "LAK transmission in our DFT code (156 atoms): 2,673 s on 32 vCPUs (AMD EPYC)."]}